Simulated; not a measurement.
{"formula": "BaCuTiS3", "space_group": "Cmcm", "property": "effective masses", "method": {"name": "r²SCAN without spin–orbit coupling or phonons, as the bare bands' conductivity masses, averaged over each edge's carriers at 300 K", "program": "The DFT code and BoltzTraP2 26.3.1", "known_error": "We have no test on magnets or on bands as narrow as its holes', whose masses depend strongly on the functional, and whose real carriers often hop as small polarons."}, "notes": ["A carrier's mass is the harmonic mean over directions.", "The distance to the next band is the least at one k-point, among the states within 0.1 eV of the edge.", "A density-of-states mass is that of one band with both spins which would hold as many carriers.", "The moments are held in their order, which a real crystal may have lost at 300 K. Another order, even of nearly the same energy, can halve or double a heavy mass.", "Coordinates of k are in the reciprocal axes of the conventional cell.", "The remaining notes are on the crystal's structure and ground state.", "r²SCAN can choose the wrong magnetic order, or give one to a crystal that really has none."], "caution": "Some of these results are doubtful; see the notes after them.", "values": {"electron_mass_mₑ": 1.1, "electron_masses_by_direction_mₑ": {"along c": 0.52, "along a": 1.4, "along b": 13}, "electron_density_of_states_mass_mₑ": 1.6, "effective_density_of_conduction_states_at_300_K_per_cm3": 4.9e+19, "conduction_bottom_at": "near k = (0.53, 0, 0)", "distance_to_the_next_conduction_band_of_its_spin_eV": 0.28, "distance_to_the_conduction_bottom_of_the_other_spin_eV": 0.33, "hole_mass_mₑ": 3.8, "hole_masses_by_direction_mₑ": {"along a": 2.0, "along c": 4.3, "along b": 14}, "hole_density_of_states_mass_mₑ": 7.3, "effective_density_of_valence_states_at_300_K_per_cm3": 4.9e+20, "valence_top_at": "near k = (0.22, 1, 0)", "distance_to_the_next_valence_band_of_its_spin_eV": 0.0, "distance_to_the_valence_top_of_the_other_spin_eV": 0.56}, "structure": {"cell": {"a": 3.868, "b": 13.357, "c": 9.533}, "sites": [["Ba", "4c", 0, 0.251, 0.25], ["Cu", "4c", 0, 0.5306, 0.25], ["Ti", "4a", 0, 0, 0], ["S", "4c", 0, 0.9366, 0.25], ["S", "8f", 0, 0.3767, 0.5497]], "relaxed_in": "r²SCAN", "starting_structure": "a calculated one from the Alexandria database"}, "ground_state": {"method": "r²SCAN", "program": "dft", "energy_above_hull_meV_per_atom": 44, "magnetic_order": "ferromagnetic", "kind_of_order_is_decided_in_this_method": false}, "notes_on_the_results": {"notes": ["HSE06 puts the valence top at Γ, so the holes' masses may differ from these.", "The gap of these bands, 0.34 eV, is well under HSE06's, 1.80, but HSE06 can overstate the gaps of such compounds, so either may be the nearer.", "The real crystal may be a metal, without these band edges.", "The remaining notes are on the crystal's structure and ground state.", "The magnetic order is undecided, since the lowest states are too close to rank with confidence.", "Without a U, the gap in r²SCAN of a compound with moments on an open d shell can be several times too narrow."]}, "run_times": {"this_property": ["r²SCAN single point with band energies, 6 runs (12 atoms, 192 k-points, spin-polarised): from 12 s (bands at 2 k-points) to 42 s (bands at 256 k-points) on 16 vCPUs (AMD EPYC), summing to 3.1 min.", "BoltzTraP2, band interpolation and Boltzmann transport (12 atoms, 6 bands, 570 irreducible k-points): 7 s on 4 vCPUs (Intel Xeon).", "Together these used 50 vCPU-minutes."]}}